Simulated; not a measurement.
{"formula": "La12Ru6Bi", "space_group": "Im-3", "property": "Bader charges", "method": {"name": "r²SCAN, with Bader's analysis of the density", "program": "our DFT code", "known_error": "In our tests on over 100 crystals, our DFT code's and VASP's mean charges of an element differed by 0.01 e in the median, and by about 0.3 e at most, in perchlorates, where our DFT code's match a calculation with all the electrons."}, "notes": ["A Bader charge is not an oxidation state: in a salt it's usually smaller, and in an alloy it also counts how the atoms share the space.", "Our own script averages the atoms' charges, and gives any maximum of the density on a bond between two like atoms of a non-metal or metalloid to those atoms.", "Electrons between the atoms, as in an electride, count as an atom's unless the density has a maximum there.", "The values leave out spin–orbit coupling."], "structure": {"cell": {"a": 10.355}, "sites": [["La", "24g", 0, 0.196, 0.3131], ["Ru", "12e", 0.1316, 0, 0.5], ["Bi", "2a", 0, 0, 0]], "relaxed_in": "r²SCAN", "starting_structure": "a calculated one from the Alexandria database"}, "values": {"mean_charges_e": {"La": 0.94, "Ru": -1.51, "Bi": -1.64}, "mean_basin_volumes_Å3": {"La": 27.9, "Ru": 26.8, "Bi": 51.9}, "electrons_outside_the_atoms_per_formula_unit": 0.57}, "ground_state": {"method": "r²SCAN", "program": "our DFT code", "energy_above_hull_meV_per_atom": 92, "magnetic_order": "none"}, "notes_on_the_results": {"notes": ["The density has maxima away from the nuclei, whose 0.57 electrons per formula unit belong to no atom."]}, "run_times": {"this_property": ["Our DFT code, r²SCAN single point with Bader charges (19 atoms, 6×6×6 k-mesh): 27 s on 16 vCPUs (Intel Xeon)."]}}